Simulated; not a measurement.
{"formula": "La2MnPt3Si4", "space_group": "P-4m2", "property": "plasma frequency and Fermi velocity", "method": {"name": "r²SCAN", "program": "The DFT code and BoltzTraP2 26.3.1", "known_error": "In our tests on 28 metals, its plasma frequencies missed the measured ones by 13% in the median and were mostly too high, most of all in the magnets Fe and FeSn, at 1.7 and 2.6 times the measured."}, "notes": ["BoltzTraP2 interpolated the bands from 693 irreducible k-points. The sums over the Fermi surface are at 300 K, without spin–orbit coupling, averaged over magnetic domains. The plasma frequency is Drude's, unscreened. All electrons are taken to have one mean free path λ, which isn't calculated. Correlations that make electrons heavier are left out.", "These are the figures of the magnetic order that is given, and can change much with that order.", "The remaining notes are on the crystal's structure and ground state.", "r²SCAN can give a metal moments that are too large, or that the real one lacks, and can choose the wrong order."], "caution": "The crystal's structure or ground state is in some doubt; see the notes after the results.", "structure": {"cell": {"a": 4.238, "c": 10.215}, "sites": [["La", "2g", 0, 0.5, 0.2553], ["Mn", "1a", 0, 0, 0], ["Pt", "1b", 0.5, 0.5, 0], ["Pt", "2g", 0, 0.5, 0.6182], ["Si", "1c", 0.5, 0.5, 0.5], ["Si", "1d", 0, 0, 0.5], ["Si", "2g", 0, 0.5, 0.8627]], "relaxed_in": "r²SCAN", "starting_structure": "a calculated one from the Alexandria database"}, "values": {"plasma_frequency_eV": 3.04, "rms_fermi_velocity_1e5_m_per_s": 4.01, "resistivity_times_mean_free_path_1e-16_ohm_m2": 23.6, "lowest_plasma_frequency_eV": 1.96, "highest_plasma_frequency_eV": 3.46, "resistivity_times_mean_free_path_along_best_axis_1e-16_ohm_m2": 18.7, "resistivity_times_mean_free_path_along_worst_axis_1e-16_ohm_m2": 49.4}, "ground_state": {"method": "r²SCAN", "program": "dft", "energy_above_hull_meV_per_atom": 0, "magnetic_order": "antiferromagnetic"}, "notes_on_the_results": {"notes": ["The plasma frequency is 3.46 eV in the ab plane and 1.96 along c, with a root mean square of 3.04. On their own k-mesh, these sums have 0.40 states per eV and atom at the Fermi level.", "The resistivity times λ is 18.7 × 10⁻¹⁶ Ω m² in the ab plane and 49.4 along c, with a harmonic mean of 23.6.", "The remaining notes are on the crystal's structure and ground state.", "In its magnetic order, a distortion shifts atoms by up to 0.01 Å, which is averaged out in the structure that is given."]}, "run_times": {"this_property": ["r²SCAN single point with band energies, 8 runs (20 atoms, 240 k-points, spin-polarised): from 67 s (bands at 45 k-points) to 4.9 min (bands at 320 k-points) on 16 vCPUs, summing to 25 min.", "BoltzTraP2, band interpolation and Boltzmann transport, 4 runs (20 atoms, 20 bands): from 5 s (276 irreducible k-points) to 8 s (693 irreducible k-points) on 4 vCPUs, summing to 28 s.", "Together these used 6.7 vCPU-hours."]}}